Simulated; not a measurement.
{"material": "H-WSTe (Te–W–S from the bottom) on H-WSTe (S–W–Te from the bottom), parallel", "series": ["One layer on H-WSTe (S–W–Te from the bottom), parallel, on a common lattice: the upper layer changes", "H-WSTe (Te–W–S from the bottom) on one layer, parallel, on a common lattice: the lower layer changes", "Bilayers of one compound, trigonal prismatic (H), in which one layer is the mirror image of the other: the compound changes"], "method": "Plane-wave PAW DFT in VASP, with static nuclei and a dipole correction, for a free-standing stack. It's relaxed in r²SCAN+rVV10 at 380 eV and 12×12 k-points, and again in each of rev-vdW-DF2, optB86b-vdW and LDA, on that method's own lattice. The lattice is the lone layer's. HSE06-D3(BJ) gives single points on the r²SCAN+rVV10 structures, at 350 eV and 9×9 k-points. Levels are generalised Kohn–Sham ones, on the mesh and the lines of symmetry, or for HSE06 on its mesh and at the main method's edges and valleys. Spin–orbit coupling is left out unless it's named, and starts with spin were tried in r²SCAN+rVV10. Each layer's type of structure is assumed, and it may never have been made in that form. The whole upper layer is shifted along the cell's long diagonal, and at each shift only its mean place in the plane is held. Each stacking keeps its symmetry, which in the hollows is threefold. Barriers and stresses are read from a Fourier series through those energies and slopes. Real bilayers switch by moving their walls, so the barrier gives no coercive field. The FFT grids are set by hand, so that compared runs share them, and VASP warns wherever one is under its accurate size.", "definitions": "In the eclipsed stacking the facing anions lie over each other, and the hollow ones are a third and two thirds of the cell's long diagonal from it. A stacking's letters are its planes' sites from the bottom, with capitals for the anions and a space between layers. Two layers are parallel if the sites run the same way from the first plane of each to its second. The binding energy is against the layers alone on the same lattice, per area of one interface, and a spacing is between the facing planes of atoms. The potential's step is the electrostatic potential in the vacuum above less that below, and so is positive where the dipole points up. An electron's vacuum level is that much higher below than above. The polarisation is the dipole per area, which is ε₀ times the step. The moved electrons are those that cross the middle of a gap as the layers are put together.", "known_errors": ["Against measurements, r²SCAN+rVV10's mean absolute error, as a share of their mean, is 16% for the steps of BN's and four dichalcogenides' parallel stacks of 2 to 6 layers (chiefly Wang et al., arXiv:2108.07659, and Cao et al., arXiv:2407.20303; 14 values, mostly too low; 18% in changes between like cases, with 13 of 16 the right way; mark met); 2.8% for a BN bilayer's steps up to 1.7 GPa (arXiv:2609.30491; 5 values, mostly too high; 13% in changes between like cases, with 10 of 10 the right way; mark met); 6% for the splittings at K between the layers of WSe₂ (2 values; 36% in changes between like cases, with 1 of 1 the right way; mark met); 7% for bilayers' shear modes (10 values, mostly too low; 29% in changes between like cases, with 4 of 4 the right way; mark met); 6% for their breathing modes (7 values, mostly too low; 48% in changes between like cases, with 5 of 5 the right way; mark met); 51% for a shear wall's width in WS₂ (Weston et al., arXiv:1911.12664, who don't define it; 1 value, too high; mark missed); 0.3% for hexagonal layers' lattice constants, against their bulk crystals' (11 values, mostly too high; 2.2% in changes between like cases, with 53 of 53 the right way; mark met); 1.6% for the distances between layers' middles, against their bulk crystals' (13 values, mostly too high; 3.4% in changes between like cases, with 67 of 67 the right way; mark met). The marks are our own, and were set beforehand.", "Barriers and binding energies weren't checked against measurements. In an early sample of these bilayers, the bridge's energy differs from the RPA's by 6% (40 cases, and 30% at worst) in r²SCAN+rVV10, and by 77% (40 cases, mostly above, and 124% at worst) in HSE06-D3(BJ). Neither the RPA nor HSE06-D3(BJ) has its own spacings, on which that energy depends steeply.", "The LDA has no long-range dispersion. Its binding energies in an early sample of bilayers differ from r²SCAN+rVV10's by 34% (144 cases, mostly below, and 50% at worst).", "In an early sample, Quantum ESPRESSO differs from VASP by 7% (47 cases, mostly below, and at worst −9.9 against +1.9 mV) in the step, and 11% (56 cases, mostly below, and 18% at worst) in the bridge's energy. Each such percentage is the sum of the differences' sizes over the sum of the values'. A later case can differ by more than the sample's worst.", "A Janus layer's own step differs between the codes through Quantum ESPRESSO's potentials, which were made for PBE. In one MoSSe layer its step is 11% under VASP's with PseudoDojo's and 5% over with SG15's, while harder potentials move VASP's by under 2%.", "Band edges and gaps weren't checked against measurements. These methods' gaps, HSE06's included, are usually under a free layer's quasiparticle gap."], "layers_from_the_bottom": [{"layer": "H-WSTe (S–W–Te from the bottom)", "structure": "trigonal prismatic (H)", "r²SCAN+rVV10": {"own_lattice_constant_A": 3.35, "strain_percent": 0.0, "size_of_its_own_step_V": 1.459}}, {"layer": "H-WSTe (Te–W–S from the bottom)", "structure": "trigonal prismatic (H)", "r²SCAN+rVV10": {"own_lattice_constant_A": 3.35, "strain_percent": 0.0, "size_of_its_own_step_V": 1.459}}], "symmetry": "The two hollow stackings are each other's mirror images, with the same energy and opposite dipoles. So only the first is listed, and the bridge and the eclipsed stacking have no vertical dipole.", "lattice_constant_A": {"r²SCAN+rVV10": 3.35, "rev-vdW-DF2": 3.346, "optB86b-vdW": 3.343, "LDA": 3.3}, "binding_energy_in_the_lower_hollow_meV_per_A2": {"r²SCAN+rVV10": 21.4, "LDA": 12.06}, "stackings": {"first hollow": {"sites": "AbA BcB", "spacing_A": {"r²SCAN+rVV10": 3.731, "rev-vdW-DF2": 3.607, "optB86b-vdW": 3.612, "LDA": 3.528}, "potential's_step_mV": {"r²SCAN+rVV10": -17.2, "rev-vdW-DF2": -19.1, "optB86b-vdW": -17.6, "LDA": -21.1, "HSE06-D3(BJ)": -16.8}, "upward_force_left_on_the_upper_layer_eV_per_A_per_cell": {"HSE06-D3(BJ)": -0.202}, "electrons_moved_up_1e12_per_cm2": {"r²SCAN+rVV10": [0.36]}, "rise_of_the_mean_potential_at_the_atoms_between_the_layers_mV": {"r²SCAN+rVV10": -14.5, "rev-vdW-DF2": -15.0, "rev-vdW-DF2 with spin–orbit coupling": -15.7, "optB86b-vdW": -13.8, "LDA": -15.6, "HSE06": -14.6}, "shear_mode_of_rigid_layers_per_cm": {"r²SCAN+rVV10": 12.4, "optB86b-vdW": 13.6, "LDA": 14.8}, "breathing_mode_of_rigid_layers_per_cm": {"r²SCAN+rVV10": 23.2, "rev-vdW-DF2": 24.1, "optB86b-vdW": 24.0, "LDA": 23.6}, "gap_eV": {"r²SCAN+rVV10": 1.201, "rev-vdW-DF2": 1.084, "rev-vdW-DF2 with spin–orbit coupling": 0.981, "optB86b-vdW": 1.094, "LDA": 1.103, "HSE06": 1.55}, "valence_and_conduction_edges_against_the_vacuum_above_eV": {"r²SCAN+rVV10": [-5.878, -4.677], "rev-vdW-DF2": [-5.937, -4.853], "rev-vdW-DF2 with spin–orbit coupling": [-5.888, -4.908], "optB86b-vdW": [-5.894, -4.8], "LDA": [-5.961, -4.858], "HSE06": [-6.088, -4.538]}, "their_places": {"r²SCAN+rVV10": ["Γ, with 43% and 57% on the layers from the bottom", "0.59 of the way from Γ to K, with 57% and 43% on the layers from the bottom"], "rev-vdW-DF2 with spin–orbit coupling": ["Γ, with 44% and 56% on the layers from the bottom", "0.59 of the way from Γ to K, with 59% and 41% on the layers from the bottom"], "HSE06": ["Γ, with 45% and 55% on the layers from the bottom", "0.59 of the way from Γ to K, with 56% and 44% on the layers from the bottom"]}, "splitting_of_the_top_two_filled_levels_at_K_meV": {"r²SCAN+rVV10": 35.0, "rev-vdW-DF2": 42.0, "rev-vdW-DF2 with spin–orbit coupling": 51.0, "optB86b-vdW": 40.0, "LDA": 51.0, "HSE06": 34.0}}, "bridge": {"sites": "midway between the hollows", "energy_over_the_first_hollow_meV_per_cell": {"r²SCAN+rVV10": 12.33, "LDA": 16.0, "HSE06-D3(BJ)": 29.85}, "spacing_A": {"r²SCAN+rVV10": 3.829, "LDA": 3.669}, "upward_force_left_on_the_upper_layer_eV_per_A_per_cell": {"HSE06-D3(BJ)": -0.188}}, "eclipsed": {"sites": "AbA AbA", "energy_over_the_first_hollow_meV_per_cell": {"r²SCAN+rVV10": 61.89, "LDA": 61.83, "HSE06-D3(BJ)": 142.64}, "spacing_A": {"r²SCAN+rVV10": 4.269, "rev-vdW-DF2": 4.169, "optB86b-vdW": 4.172, "LDA": 4.214}, "upward_force_left_on_the_upper_layer_eV_per_A_per_cell": {"HSE06-D3(BJ)": -0.15}}}, "sliding_between_the_hollows": {"change_in_the_step_from_the_first_to_the_second_mV": {"r²SCAN+rVV10": 34.4, "rev-vdW-DF2": 38.2, "optB86b-vdW": 35.1, "LDA": 42.1, "HSE06-D3(BJ)": 33.7}, "half_the_change_in_polarisation_pC_per_m": {"r²SCAN+rVV10": 0.152, "rev-vdW-DF2": 0.169, "optB86b-vdW": 0.156, "LDA": 0.187, "HSE06-D3(BJ)": 0.149}, "methods_agree_on_that_change's_sign": "yes", "barrier_from_the_lower_hollow_meV_per_cell": {"r²SCAN+rVV10": 12.33, "LDA": 16.0}, "barrier_from_the_lower_hollow_meV_per_A2": {"r²SCAN+rVV10": 1.268, "LDA": 1.697}, "largest_shear_stress_out_of_the_lower_hollow_MPa": {"r²SCAN+rVV10": 330.0, "LDA": 454.0}}, "lone_wall_between_opposite_domains": {"model": "These are worked out from each method's sliding curve and the layer's stiffness, by the continuum Frenkel–Kontorova model of two flat sheets that share the strain, and not from a cell with a wall in it. A shear wall runs along the slip, and a tensile one across it. The width is the slip over its steepest gradient.", "layer's_C11_and_C12_N_per_m": {"r²SCAN+rVV10": [125.8, 21.8], "rev-vdW-DF2": [120.4, 20.3], "optB86b-vdW": [121.4, 20.5], "LDA": [129.4, 21.4]}, "shear_wall's_energy_eV_per_nm": {"r²SCAN+rVV10": 0.826, "optB86b-vdW": 0.887, "LDA": 0.969}, "shear_wall's_width_nm": {"r²SCAN+rVV10": 4.89, "optB86b-vdW": 4.41, "LDA": 4.25}, "tensile_wall's_energy_eV_per_nm": {"r²SCAN+rVV10": 1.285, "optB86b-vdW": 1.376, "LDA": 1.5}, "tensile_wall's_width_nm": {"r²SCAN+rVV10": 7.61, "optB86b-vdW": 6.84, "LDA": 6.57}}, "r²SCAN+rVV10_along_the_long_diagonal": {"shift_from_the_eclipsed_stacking_A": [0.0, 0.967, 1.934, 2.418, 2.901], "energy_meV_per_cell": [61.89, 37.26, 0.0, 6.95, 12.33], "spacing_A": [4.269, 4.032, 3.731, 3.788, 3.829], "potential's_step_mV": [0.0, -2.7, -17.2, -10.6, 0.0]}, "second_code": {"method": "rev-vdW-DF2 in Quantum ESPRESSO, with PseudoDojo's norm-conserving potentials at 90 Ry, on VASP's structures", "bridge's_energy_over_the_first_hollow_meV_per_cell": {"Quantum ESPRESSO": 12.42}, "first_hollow's_step_mV": {"VASP": -19.1, "Quantum ESPRESSO": -17.1}}, "r²SCAN+rVV10_structure_in_the_first_hollow": {"cell_A": [[2.9011, -1.675, 0.0], [2.9011, 1.675, 0.0], [0.0, 0.0, 24.0]], "fractional_positions": {"S": "0.0000 0.0000 0.2817; 0.3333 0.3333 0.7183", "W": "0.3333 0.3333 0.3432; 0.6667 0.6667 0.6567", "Te": "0.0000 0.0000 0.4223; 0.3333 0.3333 0.5777"}}, "run_times": ["rev-vdW-DF2 single point in Quantum ESPRESSO, 2 runs (6 atoms): 258 to 331 s each on 16 vCPUs (AMD EPYC)."]}